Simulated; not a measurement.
{"material": "amorphous Nb₀.₆Ga₀.₄O₂.₁ on 4H-SiC", "family": "amorphous insulators on GaN and silicon carbide", "design": {"channel": "4H-SiC", "host": "Nb", "guest": "Ga", "share": 0.4, "nitrogen": 0}, "what": "band alignment of amorphous Nb₀.₆Ga₀.₄O₂.₁ on 4H-SiC(0001)", "method": "The line-up is the mean of 10 stacks in r²SCAN, and the insulator's edges are the median of 6 vibrating cells in dielectric-dependent PBE0. All were quenched with the learned potential PET-MAD. The channel's edges are HSE06's, with spin–orbit coupling. The code is our DFT code, but for the channel's lattice and spin–orbit shift and the permittivity, which are VASP's. The interfaces are abrupt, with no interlayer. A stack has a gap if r²SCAN gives it over 0.3 eV at its one k-point. The others are averaged in, and the barriers are unsound if they are the majority. The optical permittivity is from r²SCAN in VASP.", "check_against_measurements": {"summary": "Barriers for holes were compared with 18 photoemission values from three groups, mostly of simple oxides on GaN. A change of insulator within one group's values was 0.63 eV off, against 1.03 eV for predicting no change, but among the metal oxides alone it was hardly better than predicting no change. Barriers for electrons failed the same check (1.6 eV off, no better than no change), and oxynitrides, the interface's own dipole and the other properties are unchecked.", "properties": {"barrier for holes": {"bar": "missed, with an error in a change of 0.63 eV, where 0.5 was allowed and predicting no change gives 1.03", "least_change_taken_as_resolved": "0.65 eV"}}, "failed": {"barrier for electrons": "an error in a change of 1.63 eV, against a bar of 0.50 and 1.60 for predicting no change"}}, "known_limit": "Against 12 measured cases on GaN and SiC, ten of this method's conduction edges were within about 0.8 eV, as often high as low. MgO's was about 3 eV too low, and that of an oxide of Al and Ti 1.5 eV too high. So a change in the barrier for electrons between insulators was no better than predicting none.", "caveats": ["By our own rule, a cell is partly crystallised if its cations' strongest Bragg peak is over half a perfect crystal's. Glassy ones have 0.15 to 0.4 of it, and some lie between.", "The hybrid's gaps of these glasses can miss those of real films by about 2 eV either way. Silica's is 9.9 eV against a measured 8.9 (Afanas'ev and Stesmans, 2000), and MgO's barriers on GaN are 2.3 eV for holes and 0.1 for electrons, against a measured 1.2 and 2.8 (Supardan and colleagues, 2019)."], "percent_of_stacks_with_a_gap": 90.0, "channel_gap_ev": 3.137, "values": {"electron_barrier_ev": -0.215, "hole_barrier_ev": 2.631, "insulator_gap_ev": 5.553}, "standard_errors_of_sampling": {"electron_barrier_ev": 0.17, "hole_barrier_ev": 0.153, "insulator_gap_ev": 0.186}, "partly_crystallised_but_counted_with_the_rest": {"stacks": "0 of 10", "cells_of_the_glass": "0 of 6"}, "definitions": "The barrier for holes is the channel's valence edge less the insulator's, and that for electrons is the insulator's conduction edge less the channel's. By our own rule, the glass's valence edge passes over one filled level for every 20 anions, which in oxides usually puts it 0.2 to 0.7 eV under the highest, and with nitrogen can put it further. Its conduction edge passes over up to as many empty levels that are spread over fewer than ten atoms.", "run_times": ["r²SCAN and HSE06 on the channel's crystal in our DFT code (8 atoms): 8 s on 16 vCPUs (Intel Xeon).", "melt, quench and vibrations of the glass with PET-MAD, 6 runs (105 atoms): 1,709 to 2,204 s each on 4 vCPUs (AMD EPYC, Intel Xeon).", "r²SCAN relaxation of the glass in our DFT code, 6 runs (105 atoms): 209 to 713 s each on 16 vCPUs (AMD EPYC).", "levels of the glass in our DFT code, once with HSE06 and twice with dielectric-dependent PBE0, 6 runs (105 atoms): 362 to 730 s each on 16 vCPUs (AMD EPYC, Intel Xeon).", "melt and quench of the insulator on the channel with PET-MAD, 10 runs (279 atoms): 1,047 to 1,952 s each on 16 vCPUs (AMD EPYC, Intel Xeon).", "r²SCAN relaxation of the stack in our DFT code, 10 runs (375 atoms): 314 to 676 s each on 16 vCPUs (AMD EPYC, Intel Xeon)."]}